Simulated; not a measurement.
{"formula": "MoSe2", "space_group": "P6_3/mmc", "property": "infrared spectrum", "method": {"name": "r²SCAN+rVV10, from the harmonic vibrations at Γ and the Born charges, with the response to a field in r²SCAN", "program": "dft", "known_error": "In our tests of r²SCAN on 200 measured infrared and Raman lines of 41 crystals, half of the frequencies were within 1.6% and nine in ten within 7%, soft ones worst, but no intensity was compared with a measurement."}, "notes": ["The lines are at their harmonic, transverse frequencies. Stability away from Γ wasn't calculated. Intensities are areas, averaged over directions and for a mole of the formula as it's written. A relative one has the largest as 100, and is null where symmetry forbids the line. Brackets give the direction of the field that is absorbed. Only the main shares of the kinetic energy are given. A line with no motion named may still stretch bonds.", "The remaining notes are on the crystal's structure and ground state.", "A real form can lie above another if it is made at high pressure or temperature. DFT can also misrank two forms, as r²SCAN puts rutile above anatase, and hcp Co above bcc."], "caution": "Some of these results are doubtful; see the notes after them.", "values": {"infrared_active_lines": 2, "strongest_line_cm-1": 287, "its_intensity_km_per_mol": 83.1, "total_intensity_km_per_mol": 90.1, "highest_polar_longitudinal_frequency_cm-1": 355, "lines": [{"frequency_cm-1": 18, "symmetry": "E2g", "relative_intensity": null, "raman_active": true, "kinetic_energy": "Se 62%, Mo 38%"}, {"frequency_cm-1": 38, "symmetry": "B1g", "relative_intensity": null, "raman_active": false, "kinetic_energy": "Se 61%, Mo 39%"}, {"frequency_cm-1": 168, "symmetry": "E2u", "relative_intensity": null, "raman_active": false, "kinetic_energy": "Se 100%"}, {"frequency_cm-1": 169, "symmetry": "E1g", "relative_intensity": null, "raman_active": true, "kinetic_energy": "Se 100%"}, {"frequency_cm-1": 244, "symmetry": "B2u", "relative_intensity": null, "raman_active": false, "kinetic_energy": "Se 100%"}, {"frequency_cm-1": 248, "symmetry": "A1g", "relative_intensity": null, "raman_active": true, "kinetic_energy": "Se 100%"}, {"frequency_cm-1": 287, "symmetry": "E1u (⊥ c)", "relative_intensity": 100, "raman_active": false, "kinetic_energy": "Mo 62%, Se 38%", "motion": "stretches Mo–Se"}, {"frequency_cm-1": 287, "symmetry": "E2g", "relative_intensity": null, "raman_active": true, "kinetic_energy": "Mo 62%, Se 38%", "motion": "stretches Mo–Se"}, {"frequency_cm-1": 353, "symmetry": "A2u (∥ c)", "relative_intensity": 8, "raman_active": false, "kinetic_energy": "Mo 62%, Se 38%", "motion": "stretches Mo–Se"}, {"frequency_cm-1": 356, "symmetry": "B1g", "relative_intensity": null, "raman_active": false, "kinetic_energy": "Mo 61%, Se 39%", "motion": "stretches Mo–Se"}]}, "structure": {"cell": {"a": 3.309, "c": 13.226}, "sites": [["Mo", "2b", 0, 0, 0.25], ["Se", "4f", "1/3", "2/3", 0.1248]], "relaxed_in": "r²SCAN+rVV10", "starting_structure": "a calculated one from the Materials Project"}, "ground_state": {"method": "r²SCAN+rVV10", "program": "dft", "energy_above_hull_meV_per_atom": 6, "magnetic_order": "none"}, "notes_on_the_results": {"notes": ["By symmetry, the optical modes are A1g + E1g + 2E2g, seen in Raman spectra alone; A2u + E1u, seen in infrared spectra alone; and 2B1g + B2u + E2u, seen in neither.", "The measured lines, matched by symmetry and order, are from Nam et al. (PMC4658525).", "The Born charges, as means over directions and each element's atoms, are −1.28 for Mo and 0.64 for Se.", "The lowest vibration at Γ, at 18 cm⁻¹, is too near zero to tell whether the crystal would distort.", "The remaining notes are on the crystal's structure and ground state.", "The crystal lies 6 meV per atom above another structure of this formula, one from the Materials Project in space group R3m.", "At its size, the gap in r²SCAN+rVV10 is typically 20 to 40% too narrow, by our tests, and can be under half the real one."]}, "run_times": {"this_property": ["r²SCAN+rVV10 finite-difference Γ-point phonons with their ground state (6 atoms, 128 k-points): 21 s on 16 vCPUs (AMD EPYC).", "r²SCAN DFPT permittivity and Born charges with their ground state (6 atoms, 128 k-points, 128-point k-mesh for the field's response in a reduced basis): 60 s on 4 vCPUs (AMD EPYC).", "Together these used 9.6 vCPU-minutes."]}}